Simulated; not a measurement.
{"formula": "CaMg2Zn9", "space_group": "R-3m", "property": "plasma frequency and Fermi velocity", "method": {"name": "r²SCAN", "program": "The DFT code and BoltzTraP2 26.3.1", "known_error": "In our tests on 28 metals, its plasma frequencies missed the measured ones by 13% in the median and were mostly too high, most of all in the magnets Fe and FeSn, at 1.7 and 2.6 times the measured."}, "notes": ["BoltzTraP2 interpolated the bands from 826 irreducible k-points. The sums over the Fermi surface are at 300 K, without spin–orbit coupling. The plasma frequency is Drude's, unscreened. All electrons are taken to have one mean free path λ, which isn't calculated. Correlations that make electrons heavier are left out."], "values": {"plasma_frequency_eV": 5.13, "rms_fermi_velocity_1e5_m_per_s": 7.78, "resistivity_times_mean_free_path_1e-16_ohm_m2": 15.8, "lowest_plasma_frequency_eV": 5.05, "highest_plasma_frequency_eV": 5.29, "resistivity_times_mean_free_path_along_best_axis_1e-16_ohm_m2": 15.7, "resistivity_times_mean_free_path_along_worst_axis_1e-16_ohm_m2": 16.0}, "structure": {"cell": {"a": 5.225, "c": 25.062}, "sites": [["Ca", "3a", 0, 0, 0], ["Mg", "6c", 0, 0, 0.1422], ["Zn", "3b", 0, 0, 0.5], ["Zn", "6c", 0, 0, 0.3335], ["Zn", "18h", 0.1646, 0.8354, 0.2485]], "relaxed_in": "r²SCAN", "starting_structure": "a calculated one from the Alexandria database"}, "ground_state": {"method": "r²SCAN", "program": "dft", "energy_above_hull_meV_per_atom": 0, "magnetic_order": "none"}, "notes_on_the_results": {"notes": ["The plasma frequency is 5.05 eV in the ab plane and 5.29 along c, with a root mean square of 5.13. On their own k-mesh, these sums have 0.27 states per eV and atom at the Fermi level.", "The resistivity times λ is 15.7 × 10⁻¹⁶ Ω m² in the ab plane and 16.0 along c, with a harmonic mean of 15.8."]}, "run_times": {"this_property": ["r²SCAN single point with band energies (12 atoms, 256 k-points, bands at 48 k-points): 21 s on 4 vCPUs (AMD EPYC).", "r²SCAN single point with band energies, 6 runs (12 atoms, 256 k-points): from 13 s (bands at 290 k-points) to 23 s (bands at 826 k-points) on 16 vCPUs (AMD EPYC), summing to 1.9 min.", "BoltzTraP2, band interpolation and Boltzmann transport, 4 runs (12 atoms, 5 bands): from 9 s (48 irreducible k-points) to 18 s (290 irreducible k-points) on 4 vCPUs, summing to 56 s.", "Together these used 36 vCPU-minutes."]}}